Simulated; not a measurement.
{"title": "HF splitting its H–F bond over ZrF₄ and O, with H₂O as the proton's relay, on fluorinated monoclinic ZrO₂(-111), with 18.0 F per nm², at site 2", "sort": "a cation's further halogenation", "process": "chemical etching, by neutral molecules or atoms in a vacuum, with no ions, light or solvent", "equation": "*ZrF₄ + *O + HF(g) + H₂O(g) → *ZrF₄–F + *O–H + H₂O(g)", "notation": "A star marks an atom that is bound to the rest of the solid, a dot a dangling bond, and (g) one molecule or atom in the gas. A cation is written with every halogen that touches it, shared ones included, and without its other anions, so that isn't its valence.", "surface": "fluorinated monoclinic ZrO₂(-111), with 18.0 F per nm².", "molecules": ["HF, hydrogen fluoride", "H₂O, water"], "series": [{"series": "A molecule parts over two of the surface's atoms (the etchant: HF; the surface: fluorinated monoclinic ZrO₂(-111), with 18.0 F per nm²; the site: 2; the cation's halogens: F₄; the atoms to which its halves are drawn: Zr and O)", "what_changes": "the proton's relay", "here": "H₂O"}, {"series": "A molecule parts over two of the surface's atoms (the etchant: HF; the proton's relay: H₂O; the cation's halogens: F₄; the atoms to which its halves are drawn: a cation and O)", "what_changes": "the surface and its site", "here": "fluorinated monoclinic ZrO₂(-111), with 18.0 F per nm²; site 2, Zr and O"}], "method": {"slab": "The slab was cut from the bulk crystal, with 3 trilayers, of which the lowest is held. Some of the top layer's O were each exchanged for two F, at places that were sought with the learned potential PET-MAD and ranked in r²SCAN+rVV10. That layer is an oxyfluoride, with about a quarter of the F below the surface. Its back has the same ending, which is held too. For this record DFT relaxed all but the 48 held atoms of the slab's 132 (Zr₃₆O₄₈F₄₈), in a periodic cell of 11.97 by 12.18 Å at 114° (1.33 nm²) that is 27.5 Å high. The cell's sides and the held atoms' places were set beforehand, with our DFT code, another plane-wave PAW code.", "dft": "Plane-wave PAW DFT in VASP 6.6.1, with a cutoff of 500 eV, the Γ point alone, Gaussian smearing of 0.01 eV and a dipole correction. Each gas is one molecule in a box, at the same cutoff. The PAW datasets are VASP's F_GW_new, H_GW, O_GW_new and Zr_sv_GW, whose projectors are applied in real space on slabs. Structures were converged on r²SCAN+rVV10's own forces, to 0.03 eV/Å unless a doubt says otherwise, by our optimiser, in which a learned potential only chooses the next point. Each energy is then a single point from a fresh start, with its total moment held at a whole number. Where a closed shell on a slab had orbitals that polarise easily, or a narrow gap, a start with opposed moments was tried too, and a triplet if that won, if the gap was narrow or, in r²SCAN+rVV10, if one atom had filled and empty levels close together. A molecule with a small gap was tried at other total moments. Other methods began from r²SCAN+rVV10's moments, and on a slab kept an open shell's total. The lowest state is given, and that search can miss a lower one. The values in HSE06-D3(BJ), rev-vdW-DF2 and RPBE are such single points on r²SCAN+rVV10's structures, and not those methods' own minima or saddles. RPBE has no dispersion term, so can put a state that dispersion binds, as it does a large adsorbed molecule, far too high. Short launches in RPBE start each run, seed its spins, and print the charges of r²SCAN+rVV10's orbitals, which they then hold still. Their energies and forces, of which VASP can warn, aren't used. HSE06's exact exchange is on VASP's coarser grid (PRECFOCK = Fast), which by an estimate puts about 1% of such cases off by 0.02 to 0.05 eV, or over 10% of a small value.", "search": "Paths were searched with the potential PET-MAD (PET-MAD-S 1.6, learned from r²SCAN without spin), with D3(BJ) added. From 3 choices of reacting atoms it relaxed 179 poses with the bonds half made, tried to climb from 28 of them to saddles, and drove the bonds from 16 other starts, and found 17 paths, repeats included. 3 of the lowest paths were then tried in DFT. The record gives one that runs downhill from the gas if there is one, and otherwise the lowest, preferring those without side reactions. A lower path, or another reaction altogether, may exist. Any barrier between the gas and the path's start wasn't searched for in DFT. Beside those counts, a second search from 40 new starts, with another learned potential, offered DFT no further path. The lowest product was also sought by a second search, from new starts.", "zero_point_terms": "They are harmonic, from the vibrations of 9 atoms at and around the reacting bonds, with all the others held. DFT's are from central differences of 0.03 Å, which soften the turning of an X–H, so that a free H₂'s or HF's reads up to about 200i cm⁻¹. "}, "known_errors": ["This sort of step hasn't been checked against measurements. Where 17 saddles from the same search were set against experiments, mostly for small molecules on silicon and metals, r²SCAN+rVV10's energy from the gas was off by 0.38 eV on average (70% of their mean size), and too low in 16. These checks, and any counts of repeated searches, are from calculations in our DFT code, another code. The quickest 26 of 28 steps that were searched afresh in both codes had the same sort of outcome, though in one a search found only a part of the path. Their r²SCAN+rVV10 barriers and other energies differed by a mean 0.018 eV (under 2%), and by at most 0.05 eV but for two reaction energies (0.13 and 0.28 eV), whose searches probably found different products. The other 2 weren't compared.", "In a random 44 steps with a whole barrier, a harder search from another seed moved that by a mean 0.04 eV (3%), and lowered no highest saddle by over 0.05 eV, but in two it found only a barrier 0.3 or 0.5 eV (5 or 48%) higher. Of eight with a partial or stray path, it lowered one by 1.05 eV (75% of those barriers' mean). Of 11 with no barrier, it gave a saddle in one. ", "Energies are electronic ones, extrapolated to no smearing, with no zero-point, thermal or entropy terms and no spin–orbit coupling. They hold for this slab and coverage, and the slab's size wasn't varied for this case."], "doubts": ["Some of these results are doubtful; see the notes after them."], "reacting_bonds": {"mechanism_searched": "The molecule's F goes to Zr. Its H goes to O. The proton goes by way of H₂O, which takes it and gives up one of its own.", "site_and_mechanism": "over two bonded atoms", "bonds_to_form": ["Zr103–F133", "O135–H134", "O109–H136"], "bonds_to_break": ["F133–H134", "O135–H136"], "bonds_free_to_break_or_stay": ["Zr103–O109"]}, "outcome": "No saddle was found. The atoms were dragged into the product's bonding, and fell out of it when they were let go. So as far as it was followed, the step needs only the rise to the products apart. The rest of the way to the gas wasn't calculated.", "values": [{"quantity": "rise with no saddle", "definition": "The energy of the products apart less that of the path's start. r²SCAN+rVV10 found no saddle on the way. The other methods didn't test for one. In r²SCAN+rVV10 its surface after the step lies 0.34 eV above the lowest product found, so a better way to the gas may need up to that much less.", "eV": {"r²SCAN+rVV10": 2.28, "HSE06-D3(BJ)": 2.31, "rev-vdW-DF2": 2.24, "RPBE": 1.93}, "agreement": "The slab's 3 methods with dispersion span 0.07 eV, or 3% of r²SCAN+rVV10's value.", "zero_point_term_to_add_eV": {"r²SCAN+rVV10": -0.11}}, {"quantity": "reaction energy", "definition": "The energy of the products apart less that of the reactants apart. It's negative where the step releases energy. The surface after was relaxed from this path's end, and may not be in its lowest form.", "eV": {"r²SCAN+rVV10": 0.36, "HSE06-D3(BJ)": 0.52, "rev-vdW-DF2": 0.55, "RPBE": 1.28}, "agreement": "The slab's 3 methods with dispersion agree on the sign, and span 0.19 eV, or 53% of r²SCAN+rVV10's value. RPBE, without dispersion, has the same sign as r²SCAN+rVV10.", "zero_point_term_to_add_eV": {"r²SCAN+rVV10": 0.11}}, {"quantity": "reaction energy to the lowest product found", "definition": "The same equation's energy, to the lowest product of a separate search over sites and conformers, which a learned potential proposed and DFT relaxed. No path to that product was calculated. This case's series take this value. Its route or site: over two bonded atoms. In it O82 is bonded to H136, Zr59, Zr103 and Zr73; Zr103 is bonded to F124, O109, F115, F94, F133, F100, O82 and O91; F133 is bonded to Zr103, Zr99 and Zr66; H136 is bonded to O82. The lowest product also has Zr106–F124 and Zr107–F125 parted, which its energy includes. In the lowest product F133 lies 1.5 Å under Zr103, where it may not get directly from the gas. In the lowest product H136 lies 2.0 Å under Zr103, where it may not get directly from the gas.", "eV": {"r²SCAN+rVV10": 0.02, "HSE06-D3(BJ)": 0.19, "rev-vdW-DF2": 0.15, "RPBE": 0.77}, "agreement": "The slab's 3 methods with dispersion agree on the sign, and span 0.17 eV."}], "states": {"about": "All of these are r²SCAN+rVV10's, unless a key names another method. An atom's number is its place in the cell, and a bonded neighbour is any atom within about 1.3 times the sum of the covalent radii, which at a saddle can be a mere contact. Energies count from the surface before the step, with any arriving gas far away. Stiff vibrations are the harmonic ones above 1300 cm⁻¹, of the atoms around the reacting bonds alone. A slab's gap and edges are those of the whole thin slab at its k-points, surface states and underside included, so they aren't the material's own. Where a molecule has no bound empty level, its LUMO is a state of its box. The dipole is the whole cell's, and is positive where its positive end is on top. Bader's charges are from VASP's smooth valence density, in basins that critic2 found, and in tests lay up to 0.23 e from those of our DFT code (about 6% of Si's, and 10% of H's). ", "in_order": [{"state": "the surface before the step", "is": "a minimum", "lengths_Å": {"Zr103–O109": 1.97}, "bonded_neighbours_Å": {"Zr103": "O109 1.97, O82 1.99, O91 2.24, F124 2.02, F115 2.07, F94 2.16, F100 2.36", "O109": "Zr103 1.97, Zr112 2.04, Zr107 2.16"}, "bader_charges_e": {"Zr103": 2.73, "O109": -1.27}, "gap_eV": {"r²SCAN+rVV10": 4.71, "HSE06-D3(BJ)": 5.85}, "band_edges_from_the_vacuum_eV": {"r²SCAN+rVV10": {"highest_filled": -9.62, "lowest_empty": -4.91}, "HSE06-D3(BJ)": {"highest_filled": -10.49, "lowest_empty": -4.64}}, "dipole_e_Å": 0.03}, {"state": "the first arriving gas", "is": "a molecule of HF", "lengths_Å": {"F133–H134": 0.92}, "stiff_vibrations_per_cm": [4055], "bonded_neighbours_Å": {"F133": "H134 0.92", "H134": "F133 0.92"}, "bader_charges_e": {"F133": -0.77, "H134": 0.77}, "homo_lumo_gap_eV": {"r²SCAN+rVV10": 9.72, "HSE06-D3(BJ)": 10.73}}, {"state": "the second arriving gas", "is": "a molecule of H₂O", "lengths_Å": {"O135–H136": 0.96}, "stiff_vibrations_per_cm": [1629, 3778, 3882], "bonded_neighbours_Å": {"O135": "H136 0.96, H137 0.96", "H136": "O135 0.96"}, "bader_charges_e": {"O135": -1.25, "H136": 0.62}, "homo_lumo_gap_eV": {"r²SCAN+rVV10": 7.19, "HSE06-D3(BJ)": 7.95}}, {"state": "the path's start", "is": "a minimum", "energy_eV": -1.92, "lengths_Å": {"Zr103–F133": 2.04, "O135–H134": 1.05, "O109–H136": 3.35, "F133–H134": 1.38, "O135–H136": 0.98, "Zr103–O109": 2.0}, "stiff_vibrations_per_cm": [1310, 1666, 1698, 2382, 3084, 3534], "bonded_neighbours_Å": {"Zr103": "O109 2.00, O82 2.13, O91 2.32, F133 2.04, F124 2.07, F115 2.08, F94 2.15, F100 2.44", "O109": "Zr103 2.00, Zr112 2.01, Zr107 2.11", "F133": "Zr103 2.04", "H134": "O135 1.05", "O135": "H136 0.98, H137 1.00, H134 1.05", "H136": "O135 0.98"}, "bader_charges_e": {"Zr103": 2.79, "O109": -1.27, "F133": -0.73, "H134": 0.71, "O135": -1.31, "H136": 0.72, "sum over the atoms from the gas": 0.12}, "gap_eV": {"r²SCAN+rVV10": 4.65, "HSE06-D3(BJ)": 5.8}, "dipole_e_Å": 0.32, "other_bonds_since_the_reactants": "Zr107–F125 parted"}, {"state": "the path's end", "is": "no minimum, but the point to which the atoms were dragged", "energy_eV": 0.12, "lengths_Å": {"Zr103–F133": 1.94, "O135–H134": 0.96, "O109–H136": 0.99, "F133–H134": 3.23, "O135–H136": 2.72, "Zr103–O109": 2.19}}, {"state": "the surface after the step", "is": "a minimum", "lengths_Å": {"Zr103–F133": 1.96, "O109–H136": 1.0, "Zr103–O109": 2.18}, "stiff_vibrations_per_cm": [3251], "bonded_neighbours_Å": {"Zr103": "F133 1.96, F115 2.06, F124 2.07, F94 2.16, F100 2.30, O82 2.15, O109 2.18, O91 2.34", "O109": "H136 1.00, Zr112 2.10, Zr103 2.18, Zr107 2.27", "F133": "Zr103 1.96", "H136": "O109 1.00"}, "bader_charges_e": {"Zr103": 2.8, "O109": -1.37, "F133": -0.68, "H136": 0.72}, "gap_eV": {"r²SCAN+rVV10": 4.61, "HSE06-D3(BJ)": 5.77}, "band_edges_from_the_vacuum_eV": {"r²SCAN+rVV10": {"highest_filled": -9.72, "lowest_empty": -5.11}, "HSE06-D3(BJ)": {"highest_filled": -10.61, "lowest_empty": -4.84}}, "dipole_e_Å": -0.07}, {"state": "the leaving gas", "is": "a molecule of H₂O", "lengths_Å": {"O135–H134": 0.96}, "stiff_vibrations_per_cm": [1629, 3778, 3882], "bonded_neighbours_Å": {"H134": "O135 0.96", "O135": "H137 0.96, H134 0.96"}, "bader_charges_e": {"H134": 0.62, "O135": -1.23}, "homo_lumo_gap_eV": {"r²SCAN+rVV10": 7.2, "HSE06-D3(BJ)": 7.96}}]}, "structures": {"about": "Positions in Å of the reacting groups and the atoms that hold them, with the vacuum along +z. The minima and saddles are r²SCAN+rVV10's. The slab is periodic in its plane, so two bonded atoms may be printed a cell apart.", "the path's start": "O82 5.14 10.33 12.76; O91 3.08 11.09 14.01; F94 7.14 11.29 13.99; F100 6.31 8.66 14.39; Zr103 5.23 10.80 14.84; Zr107 2.70 13.12 14.60; O109 4.77 12.75 14.86; Zr112 5.60 14.56 15.03; F115 4.06 9.13 15.27; F124 6.81 10.26 16.05; F133 4.56 11.02 16.76; H134 4.32 12.08 17.61; O135 4.05 12.95 18.13; H136 3.15 13.13 17.77; H137 4.65 13.69 17.81", "the surface after the step": "O82 5.14 10.33 12.77; O91 3.13 11.17 14.01; F94 7.15 11.26 14.02; F100 6.29 8.71 14.42; Zr103 5.25 10.71 14.88; Zr107 2.56 13.20 14.73; O109 4.72 12.79 15.29; Zr112 5.67 14.64 15.02; F115 4.01 9.11 15.26; F124 6.87 10.26 16.09; F133 4.59 10.92 16.71; H136 4.60 12.55 16.25"}, "notes_on_the_results": {"doubts": ["The path's start is a minimum at -1.92 eV in r²SCAN+rVV10, in which F133–H134 parted already. No saddle was located for that, and the path covers only the way on from there.", "One of the potential's lowest adsorbed complexes reacted as DFT relaxed it, by this step or another, so there may be a way with no barrier."]}, "run_times": ["search for the step's paths with the learned potential PET-MAD and D3(BJ) (137 atoms): 4,726 s on 16 vCPUs (Intel Xeon).", "starts for a second search with the learned potential PET-MAD and D3(BJ) (137 atoms): 574 s on 8 vCPUs (AMD EPYC).", "searches for saddles and their ends with a learned potential, and not DFT (137 atoms): 51 s on one shared H100.", "r²SCAN+rVV10 relaxation in VASP, with the learned potential PET-MAD choosing the steps, 9 runs (132 to 137 atoms): 476 to 3,039 s each on 32 vCPUs (AMD EPYC, Intel Xeon).", "r²SCAN+rVV10 single point in VASP, after a rough start in RPBE, 11 runs (132 to 137 atoms): 307 to 663 s each on 32 vCPUs (AMD EPYC, Intel Xeon).", "r²SCAN+rVV10 relaxation of a molecule in VASP, with the learned potential PET-MAD choosing the steps, 3 runs (2 to 3 atoms): 79 to 112 s each on 8 vCPUs (AMD EPYC).", "r²SCAN+rVV10 single point of a molecule in VASP, after a rough start in RPBE, 3 runs (2 to 3 atoms): 91 to 109 s each on 8 vCPUs (AMD EPYC).", "r²SCAN+rVV10 search for saddles and their ends in VASP, with the learned potential PET-MAD choosing the steps (137 atoms): 39,212 s on 32 vCPUs (Intel Xeon).", "search for the lowest product with the learned potential PET-MAD and D3(BJ), 2 runs (134 to 137 atoms): 472 to 851 s each on 16 vCPUs (AMD EPYC).", "first guesses at the step's saddles with the learned potential PET-MAD and D3(BJ) (134 atoms): 438 s on 16 vCPUs (AMD EPYC).", "relaxations with a learned potential, and not DFT (134 atoms): 44 s on one shared H100.", "checks of the proposed structures with the learned potential PET-MAD and D3(BJ) (134 atoms): 28 s on 8 vCPUs (Intel Xeon).", "rev-vdW-DF2 single point in VASP, after a rough start in RPBE, 4 runs (132 to 137 atoms): 395 to 631 s each on 16 vCPUs (AMD EPYC, Intel Xeon).", "RPBE single point in VASP, after a rough start in RPBE, 4 runs (132 to 137 atoms): 257 to 544 s each on 16 vCPUs (AMD EPYC, Intel Xeon).", "HSE06-D3(BJ) single point in VASP, after a rough start in RPBE, 4 runs (132 to 137 atoms): 1,467 to 3,081 s each on 32 vCPUs (AMD EPYC).", "rev-vdW-DF2 single point of a molecule in VASP, after a rough start in RPBE, 3 runs (2 to 3 atoms): 34 to 38 s each on 8 vCPUs (AMD EPYC, Intel Xeon).", "RPBE single point of a molecule in VASP, after a rough start in RPBE, 3 runs (2 to 3 atoms): 19 to 20 s each on 8 vCPUs (AMD EPYC, Intel Xeon).", "HSE06-D3(BJ) single point of a molecule in VASP, after a rough start in RPBE, 3 runs (2 to 3 atoms): 25 to 30 s each on 8 vCPUs (AMD EPYC, Intel Xeon).", "r²SCAN+rVV10 force constants by finite differences in VASP, 3 runs (132 to 137 atoms): 3,816 to 10,309 s each on 32 vCPUs (AMD EPYC).", "r²SCAN+rVV10 force constants by finite differences in VASP, 3 runs (2 to 3 atoms): 263 to 461 s each on 8 vCPUs (AMD EPYC, Intel Xeon)."]}